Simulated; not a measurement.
{"formula": "AgGe2AsSe6", "space_group": "C2/c", "property": "lattice thermal conductivity", "of": {"temperature_K": 300}, "method": {"name": "the phonons' Boltzmann equation with three-phonon, four-phonon and isotope scattering, and wave-like tunnelling between branches, on forces from r²SCAN+rVV10", "program": "The DFT code, phono3py 4.13 and FourPhonon 1.3, with our own scripts for the force constants", "known_error": "In our test of r²SCAN near 300 K on 7 crystals with such strongly damped phonons, it was typically a factor of 1.4 from the measured value, and mostly too low."}, "notes": ["The crystal is taken as perfectly ordered, and any mixing of its elements on one kind of site, as in a solid solution, would usually lower the conductivity, and greatly if their masses differ widely.", "The conductivity is a mean over directions, for the perfect lattice as it is at 0 K, whether or not that survives to this temperature.", "The force constants were fitted to the forces in 70 randomly displaced supercells, with Born charges found by perturbation theory with r²SCAN.", "The strongest bonds set the cubic forces' share, which says little of a loosely held atom.", "The carriers' medians are weighted by the heat that each mode carries, and that of the free path needn't be the product of the other two. These medians follow whichever modes still carry the heat, so more scattering can raise them.", "The carriers' speed along a direction is only its part that way, and the figures that name no direction are of the mean.", "Branches are counted from the lowest at each wavevector.", "The phonons' mesh has 350 wavevectors, and a listed mode's share of the heat is that of all its equivalent wavevectors together. The modes nearest Γ also stand for the longer waves that the mesh misses, so their shares, and those of the lowest frequencies, depend on the mesh. The four-phonon rates are sampled at random, so the lifetime and share of a mode that is scattered mostly that way can be far off.", "Tunnelling between branches is in the conductivity, and is left out of the shares of the heat and of the medians. Tunnelling isn't calculated again for any figure in grains, with one isotope or without four-phonon scattering.", "The grains' walls are taken to scatter every phonon.", "Wavevectors q are in the reciprocal axes of the conventional cell.", "The remaining notes are on the crystal's structure and ground state.", "r²SCAN+rVV10 puts Cu's and Ag's filled d levels too high, so such a compound's gap is typically 0.6 to 1.1 eV too narrow, and can close."], "caution": "Some of these results are doubtful; see the notes after them.", "values": {"conductivity_W_per_m_K": 0.45, "conductivity_by_axis_W_per_m_K": {"a": 0.47, "b": 0.28, "c": 0.59}, "isotopically_pure_conductivity_W_per_m_K": 0.46, "conductivity_in_100_nm_grains_W_per_m_K": 0.42, "lattice_thermal_diffusivity_mm2_per_s": 0.29, "isochoric_heat_capacity_MJ_per_m3_K": 1.57, "heat_carriers": {"median_free_path_nm": 2.4, "median_speed_km_per_s": 1.2, "median_lifetime_ps": 2.0, "percent_of_heat_capacity_that_carries_half_the_heat": 1.3}, "heat_carriers_along_the_best_direction": {"median_speed_km_per_s": 1.1, "median_lifetime_ps": 2.2, "percent_of_heat_capacity_that_carries_half_the_heat": 0.61}, "heat_carriers_along_the_worst_direction": {"median_speed_km_per_s": 0.89, "median_lifetime_ps": 4.5, "percent_of_heat_capacity_that_carries_half_the_heat": 0.19}, "frequency_below_which_heat_is_carried_cm-1": {"50%": 32, "90%": 164}, "percent_of_heat_by_frequency_cm-1": {"0 to 25": 45, "25 to 50": 17, "50 to 75": 12, "75 to 100": 5, "100 to 125": 4, "125 to 150": 2, "150 to 175": 4, "175 to 200": 3, "200 to 225": 1, "225 to 250": 2, "over 250": 3}, "percent_of_heat_by_branch": {"1": 18, "2": 22, "3": 5, "4": 6, "5": 2, "6": 2, "7 to 60": 45}, "modes_that_carry_the_most_heat": [{"branch": 2, "at": "q = (0, 0, 1/7)", "equivalent_wavevectors": 2, "frequency_cm-1": 15, "speed_km_per_s": 2.1, "lifetime_ps": 26, "percent_of_heat": 4.0}, {"branch": 2, "at": "q = (0, 1/5, 1/7)", "equivalent_wavevectors": 4, "frequency_cm-1": 17, "speed_km_per_s": 2.0, "lifetime_ps": 17, "percent_of_heat": 3.8}, {"branch": 2, "at": "q = (1/5, 0, 0)", "equivalent_wavevectors": 2, "frequency_cm-1": 10, "speed_km_per_s": 1.9, "lifetime_ps": 31, "percent_of_heat": 2.9}, {"branch": 2, "at": "q = (0, 1/5, 0)", "equivalent_wavevectors": 2, "frequency_cm-1": 11, "speed_km_per_s": 1.8, "lifetime_ps": 25, "percent_of_heat": 2.5}, {"branch": 1, "at": "q = (1/5, 1/5, 0)", "equivalent_wavevectors": 4, "frequency_cm-1": 13, "speed_km_per_s": 1.7, "lifetime_ps": 14, "percent_of_heat": 2.1}, {"branch": 1, "at": "q = (0, 0, 1/7)", "equivalent_wavevectors": 2, "frequency_cm-1": 13, "speed_km_per_s": 1.7, "lifetime_ps": 21, "percent_of_heat": 2.1}, {"branch": 1, "at": "q = (1/5, 0, −1/7)", "equivalent_wavevectors": 2, "frequency_cm-1": 10, "speed_km_per_s": 1.5, "lifetime_ps": 27, "percent_of_heat": 2.0}, {"branch": 1, "at": "q = (0, 1/5, 1/7)", "equivalent_wavevectors": 4, "frequency_cm-1": 16, "speed_km_per_s": 1.5, "lifetime_ps": 14, "percent_of_heat": 1.7}], "heat_capacity_weighted_anharmonic_linewidth_percent_of_frequency": 5.9, "cubic_forces_at_classical_thermal_displacements_percent_of_harmonic": 18, "four_phonon_percent_of_heat_carrying_phonons_scattering": 27, "tunnelling_percent_of_conductivity": 39}, "structure": {"cell": {"a": 13.28, "b": 11.131, "c": 7.189, "beta": 109.12}, "sites": [["Ag", "4e", 0, 0.2207, 0.25], ["Ge", "8f", 0.2155, 0.4075, 0.1955], ["As", "4e", 0, 0.766, 0.25], ["Se", "8f", 0.0993, 0.0923, 0.6166], ["Se", "8f", 0.1343, 0.4442, 0.448], ["Se", "8f", 0.1524, 0.2099, 0.1102]], "relaxed_in": "r²SCAN+rVV10", "starting_structure": "a calculated one from the Alexandria database"}, "ground_state": {"method": "r²SCAN+rVV10", "program": "dft", "energy_above_hull_meV_per_atom": 71, "magnetic_order": "none"}, "notes_on_the_results": {"notes": ["The conductivity would be 30% higher without four-phonon scattering, and 1% lower in the relaxation-time approximation.", "Our own correction for the longest sound waves, which phono3py's mesh samples poorly, gives 9% of the conductivity.", "At 300 K its phonons are strongly damped. Heat then also shifts their frequencies, which is left out, and can change the value by a third or more.", "A separate calculation of its harmonic spectrum, by frozen waves, found no imaginary mode at its own wavevectors."]}, "run_times": {"this_property": ["Drawing of randomly displaced supercells: 2 s on 4 vCPUs (AMD EPYC).", "r²SCAN+rVV10 single point, 74 runs: from 28 s (60 atoms, 4 k-points) to 4.5 min (100 atoms, 4 k-points) on 16 vCPUs, summing to 1.9 h.", "r²SCAN DFPT permittivity and Born charges with their ground state (20 atoms, 48 k-points, 384-point k-mesh for the field's response in a reduced basis): 18 min on 32 vCPUs (AMD EPYC).", "phono3py and FourPhonon, phonon Boltzmann transport with three-phonon scattering and randomly sampled four-phonon processes, after a fit of force constants to given forces (20 atoms, 350 three-phonon q-points): 6.1 min on 16 vCPUs (Intel Xeon).", "Together these used 41 vCPU-hours."]}}